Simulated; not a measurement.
{"formula": "CdAl4P4Se", "space_group": "R3m", "property": "pair of antisites", "of": {"defect": "Al and Cd on each other's sites", "charge": 0}, "method": {"name": "r²SCAN supercell, relaxed in a fixed cell", "program": "dft", "known_error": "It wasn't checked against measurement; in our tests larger cells changed it by up to 0.52 eV, and may change it by more where the two atoms aren't neighbours or leave their sites."}, "notes": ["Two nearby atoms of unlike elements, from among Al and Cd, were exchanged in a supercell of 70 atoms that repeats every 10.4 Å, and all atoms were relaxed in the fixed cell.", "Only the neutral defect was calculated, though in a crystal with a gap a charged one may cost less.", "An element's sites are numbered in the order in which the structure lists them.", "The remaining notes are on the crystal's structure and ground state.", "The gap in r²SCAN is typically 20 to 30% too narrow, by our tests."], "structure": {"cell": {"a": 3.923, "c": 49.153}, "sites": [["Cd", "3a", 0, 0, 0], ["Al", "3a", 0, 0, 0.1938], ["Al", "3a", 0, 0, 0.3992], ["Al", "3a", 0, 0, 0.5909], ["Al", "3a", 0, 0, 0.7965], ["P", "3a", 0, 0, 0.0507], ["P", "3a", 0, 0, 0.2423], ["P", "3a", 0, 0, 0.4477], ["P", "3a", 0, 0, 0.845], ["Se", "3a", 0, 0, 0.6396]], "relaxed_in": "r²SCAN", "starting_structure": "a calculated one, made by putting other elements into a structure from the Materials Project or the Crystallography Open Database and relaxing it with the learned potential PET-OMat"}, "values": {"energy_to_exchange_two_nearby_atoms_eV": 0.14}, "ground_state": {"method": "r²SCAN", "program": "dft", "energy_above_hull_meV_per_atom": 32, "magnetic_order": "none"}, "notes_on_the_results": {"notes": ["The cheapest pair is Al3–Cd (4.36 Å), whose exchange takes 0.14 eV.", "The mean distance to the atoms that were nearest to each site goes from 2.39 to 2.56 Å with Cd on Al3's site (3 P and 1 Se, which end at 2.51 to 2.70 Å) and from 2.59 to 2.39 Å with Al on Cd's site (1 P and 3 Se).", "The crystal's gap in r²SCAN is 1.87 eV, and the swap leaves no level deep in it, and no free electrons or holes.", "A learned potential (PET-OMat) gave DFT its first guesses, and found no other low minimum by pushing the atoms around this pair, leaving aside any in which it goes back. Also relaxed: Al1–Cd (7.22 Å), 0.44 eV higher; Al2–Cd (3.95 Å), 0.54 eV higher; Al4–Cd (6.77 Å), 0.63 eV higher."]}, "run_times": {"this_property": ["The learned potential PET-OMat, relaxations of a supercell with an antisite pair (70 atoms, 4 defect positions): 20 s on 16 vCPUs (AMD EPYC).", "r²SCAN relaxation in a fixed cell, 5 runs (70 atoms, 4 k-points): from 11 s to 32 s (both of those: 4 steps) on 16 vCPUs, summing to 1.9 min.", "r²SCAN single point, 9 runs (70 atoms): from 14 s (4 k-points, spin-polarised) to 53 s (18 k-points) on 16 vCPUs, summing to 4.5 min.", "r²SCAN single point, 2 runs (10 atoms): 9 s (28 k-points) and 17 s (126 k-points) on 4 vCPUs (AMD EPYC).", "Together these used 1.8 vCPU-hours.", "Its runs, timed or not, include those on the perfect crystal."]}}